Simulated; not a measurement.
{"formula": "AgInTe2", "space_group": "I-42d", "property": "relaxed structure and ground state", "method": {"name": "AM05", "program": "VASP 6.6.1", "in_general": "The crystal is relaxed with density functional theory in VASP, a plane-wave PAW code, using AM05, a GGA functional, with spin. DFT starts from a learned potential's guess (PET-MAD or PET-OMat) where that lies near the starting structure, and from the starting structure too where the guess goes far. A few collinear magnetic orders are tried wherever a moment survives, and the relaxation keeps the starting symmetry unless such an order lowers it. All this is at 0 K, for perfectly ordered crystals, without zero-point energy, spin–orbit coupling, a Hubbard U or long-range dispersion forces. VASP gives the energies, forces and stresses, and our own optimiser moves the atoms and the cell, with the stress corrected for the finite cutoff.", "caveats": ["Spin–orbit coupling, which is left out, may narrow or close this gap. In our tests on 257 tellurides, pooled over methods from PBE and r²SCAN to hybrids and G₀W₀, it took 0.2 eV off the gap in the median, and up to 0.6."]}, "structure": {"cell": {"a": 6.446, "c": 12.852}, "sites": [["Ag", "4a", 0, 0, 0], ["In", "4b", 0, 0, 0.5], ["Te", "8d", 0.242, 0.25, 0.125]], "relaxed_in": "AM05", "starting_structure": "a measured one from the Crystallography Open Database", "before_relaxation": {"space_group": "I-42d", "cell": {"a": 6.467, "c": 12.633}, "sites": [["Ag", "4a", 0, 0, 0], ["In", "4b", 0, 0, 0.5], ["Te", "8d", 0.2618, 0.25, 0.125]]}}, "values": {"volume_Å3_per_atom": 33.37, "density_g_per_cm3": 5.94, "formation_energy_eV_per_atom": -0.25, "band_gap_eV": 0.12, "least_direct_gap_eV": 0.12, "magnetic_order": "none"}, "measured": ["Measured at an unlisted temperature: a = 6.467 Å and c = 12.633 Å (Kasiviswanathan et al., Journal of Materials Science Letters, 1986; COD 1509412). The relaxed volume is 1.1% larger. In the measured cell, the relaxed fractional coordinates put every atom within 0.13 Å of its measured place."], "notes_on_the_results": {"notes": ["Relaxed AgInTe₂: space group I-42d, 8 atoms in the primitive cell, 33.37 Å³ per atom, 5.94 g/cm³", "Neighbours: Ag has 4 Te at 2.76 Å [AgTe₄ tetrahedron]. In has 4 Te at 2.82 Å [InTe₄ tetrahedron]. Te has 2 Ag at 2.76 Å and 2 In at 2.82 Å.", "Formation energy: −0.250 eV per atom, from fcc Ag (space group Fm-3m), tetragonal In (space group I4/mmm) and trigonal Te (space group P3_121).", "Magnetism: no moments survive from a start with parallel spins.", "Band gap (AM05): 0.12 eV, direct, at Γ. Spin–orbit coupling, which is left out, may narrow or close this gap. In our tests on 257 tellurides, pooled over methods from PBE and r²SCAN to hybrids and G₀W₀, it took 0.2 eV off the gap in the median, and up to 0.6."]}, "run_times": {"this_calculation": ["VASP, AM05 single point, 3 runs (8 atoms): from 40 s (75 k-points) to 2.0 min (128 k-points) on 16 vCPUs, summing to 3.4 min.", "The learned potential PET-OMat, finite-difference Hessian to precondition DFT's relaxation (8 atoms): 11 s on 4 vCPUs (Intel Xeon).", "VASP, AM05 relaxation (8 atoms, 75 k-points, 3 steps): 2.8 min on 16 vCPUs (AMD EPYC).", "VASP, AM05 single point with band energies (8 atoms, 75 k-points, bands at 70 k-points): 2.1 min on 16 vCPUs (AMD EPYC).", "Together these used 2.2 vCPU-hours."]}}